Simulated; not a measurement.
{"formula": "La2CoCu3", "space_group": "Pmm2", "property": "Bader charges", "method": {"name": "r²SCAN, with Bader's analysis of the density", "program": "our DFT code", "known_error": "In our tests on over 100 crystals, our DFT code's and VASP's mean charges of an element differed by 0.01 e in the median, and by about 0.3 e at most, in perchlorates, where our DFT code's match a calculation with all the electrons."}, "notes": ["Sites are numbered by element in the order of the structure's list, and are given only where an element's atoms differ by 0.05 e or more.", "A Bader charge is not an oxidation state: in a salt it's usually smaller, and in an alloy it also counts how the atoms share the space.", "Our own script averages the atoms' charges, and gives any maximum of the density on a bond between two like atoms of a non-metal or metalloid to those atoms.", "Electrons between the atoms, as in an electride, count as an atom's unless the density has a maximum there.", "The remaining notes are on the crystal's structure and ground state.", "r²SCAN puts the magnetic metals Cr, Fe and Co too low in energy beside many of their compounds, so one that has been made can seem unstable, most of all where that element is among its competing phases.", "r²SCAN can give a metal moments that are too large, or that the real one lacks, and can choose the wrong order."], "values": {"mean_charges_e": {"La": 1.39, "Co": -0.7, "Cu": -0.69}, "charges_of_unlike_sites_e": {"Cu1": -0.68, "Cu2": -0.74, "Cu3": -0.67}, "mean_basin_volumes_Å3": {"La": 22.7, "Co": 19.3, "Cu": 19.4}}, "structure": {"cell": {"a": 3.908, "b": 4.368, "c": 7.199}, "sites": [["La", "1a", 0, 0, 0], ["La", "1b", 0, 0.5, 0.4825], ["Co", "1c", 0.5, 0, 0.3167], ["Cu", "1c", 0.5, 0, 0.6545], ["Cu", "1d", 0.5, 0.5, 0.1589], ["Cu", "1d", 0.5, 0.5, 0.8186]], "relaxed_in": "r²SCAN", "starting_structure": "a calculated one from the Alexandria database"}, "ground_state": {"method": "r²SCAN", "program": "our DFT code", "energy_above_hull_meV_per_atom": 76, "magnetic_order": "antiferromagnetic"}, "run_times": {"this_property": ["Our DFT code, r²SCAN single point with Bader charges (12 atoms, 360 k-points, spin-polarised): 58 s on 16 vCPUs (AMD EPYC)."]}}